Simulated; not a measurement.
{"formula": "ScNb3(PO4)6", "space_group": "R3", "property": "lattice thermal conductivity", "of": {"temperature_K": 600}, "method": {"name": "the phonons' Boltzmann equation with three-phonon, four-phonon and isotope scattering, and wave-like tunnelling between branches, on forces from r²SCAN", "program": "The DFT code, phono3py 4.13 and FourPhonon 1.3, with our own scripts for the force constants", "known_error": "In our tests near 300 K, some in PBEsol, crystals that were too anharmonic for this method or had imaginary modes came out at 0.3 to 4 times the measured value."}, "notes": ["The crystal is taken as perfectly ordered, and any mixing of its elements on one kind of site, as in a solid solution, would usually lower the conductivity, and greatly if their masses differ widely.", "An element's sites are numbered in the order in which the structure lists them.", "Wavevectors q are in the reciprocal axes of the conventional cell.", "The remaining notes are on the crystal's structure and ground state.", "In a wide-gap oxide of Ti, V, Nb, Ta, Mo or W, the gap in r²SCAN is typically 0 to 15% below the measured edge of absorption, by our tests."], "caution": "Some of these results are doubtful; see the notes after them.", "structure": {"cell": {"a": 8.711, "c": 22.329}, "sites": [["Sc", "3a", 0, 0, 0.001], ["Nb", "3a", 0, 0, 0.2197], ["Nb", "3a", 0, 0, 0.5017], ["Nb", "3a", 0, 0, 0.7189], ["P", "9b", 0.0516, 0.3858, 0.7764], ["P", "9b", 0.0561, 0.6724, 0.2777], ["O", "9b", 0.0254, 0.8317, 0.2695], ["O", "9b", 0.0503, 0.2128, 0.0566], ["O", "9b", 0.0478, 0.2071, 0.7667], ["O", "9b", 0.1462, 0.4761, 0.1217], ["O", "9b", 0.1539, 0.668, 0.2211], ["O", "9b", 0.161, 0.4708, 0.8335], ["O", "9b", 0.1642, 0.7167, 0.6179], ["O", "9b", 0.1806, 0.7161, 0.3321]], "relaxed_in": "r²SCAN", "starting_structure": "a guess, made by putting other elements into another crystal's structure, and relaxing or resizing it with learned potentials"}, "values": {"conductivity_W_per_m_K": null}, "ground_state": {"method": "r²SCAN", "program": "dft", "energy_above_hull_meV_per_atom": 0, "magnetic_order": "none"}, "notes_on_the_results": {"notes": ["The conductivity isn't settled, since the calculation gives its phonons a mean width of 9.8% of their frequencies, which is too wide for the method, whose limit is 8%. That width may be the method's error, since the crystal has stiff bonds, with phonons up to 1295 cm⁻¹, and where such bonds swing, as in a molecular ion, this method can overstate four-phonon scattering. Without four-phonon scattering, whose calculated rates are unsure once they are so high, the mean width would be 4.3%. The fitted force constants give no imaginary phonon.", "The solution itself came to 1.29 W/(m K), as a mean over directions. That and the figures below may be far off, and count as no values. In our tests, crystals that were too anharmonic mostly came out at 0.4 to 0.9 times their measured conductivities, but CuI at 4 times. The force constants were fitted to the forces in 92 randomly displaced supercells, with Born charges found by perturbation theory with r²SCAN.", "By direction, the solution came to 1.34 W/(m K) in the plane of a and b, and 1.21 along c.", "The heat capacity is 2.47 MJ/(m³ K). In displacements as large as classical thermal motion's, the cubic forces are 18% of the harmonic ones. The strongest bonds set that figure, which says little of a loosely held atom. Over all the modes, most of which carry little heat, the phonons' widths are on average 9.8% of their frequencies, and would be 4.3% without four-phonon scattering. Four-phonon collisions make 40% of the scattering of those that carry the heat.", "Half of the heat is carried by phonons below 100 cm⁻¹, and nine tenths below 374, in a spectrum that reaches 1295 and whose widest gap runs from 659 to 903. Half is carried by free paths of over 0.79 nm, in modes that hold 2.1% of the heat capacity. Half is carried by phonons that are faster than 2.2 km/s, and half by those that live longer than 0.45 ps. These medians follow whichever modes still carry the heat, so more scattering can raise them.", "By frequency, in steps of 50 cm⁻¹ from zero, the shares of the heat are 39, 11, 14, 8, 6, 8, 4, 4 and 3%, with 4% above 450. By branch, counted from the lowest at each wavevector, the first 6 carry 27, 15, 2, 1, 2 and 2%, and the other 96 together 52%.", "These are the 8 modes with the largest shares of the heat on this mesh of 225 wavevectors, each with its number of equivalent wavevectors, its frequency, speed and lifetime, and their joint share: branch 1 at q = (0, 1/5, 1/3), ×6, 32 cm⁻¹, 3.6 km/s, 5.2 ps, 8.7%; branch 1 at q = (1/5, 0, 0), ×6, 35 cm⁻¹, 3.6 km/s, 2.7 ps, 5.4%; branch 1 at q = (1/5, 0, 1/3), ×6, 36 cm⁻¹, 3.8 km/s, 2.7 ps, 5.0%; branch 2 at q = (0, 1/5, 1/3), ×6, 37 cm⁻¹, 3.3 km/s, 3.6 ps, 4.9%; branch 1 at q = (0, 0, 1/3), ×2, 20 cm⁻¹, 4.0 km/s, 8.1 ps, 3.4%; branch 2 at q = (1/5, 0, 1/3), ×6, 45 cm⁻¹, 4.0 km/s, 1.4 ps, 2.8%; branch 2 at q = (1/5, 0, 0), ×6, 37 cm⁻¹, 4.2 km/s, 0.94 ps, 2.5%; branch 2 at q = (0, 0, 1/3), ×2, 21 cm⁻¹, 4.2 km/s, 3.8 ps, 1.8%. The modes nearest Γ also stand for the longer waves that the mesh misses, so their shares, and those of the lowest frequencies, depend on the mesh. The four-phonon rates are sampled at random, so the lifetime and share of a mode that is scattered mostly that way can be far off.", "It would be 32% higher without four-phonon scattering, the same with one isotope of each element, and the same by relaxation times, which treat every collision as resisting the flow. Tunnelling between modes gives 76% of it, or 0.99 W/(m K), which is left out of the shares of the heat above. Our own correction for the longest sound waves, which phono3py's mesh samples poorly, gives 3% of the conductivity. In grains of 100 nm, whose walls scatter every phonon, it is 1.28 W/(m K), or 99% as much. That includes 0.99 W/(m K) of tunnelling, which was calculated again with the walls' scattering added to the modes' widths. Of the heat in those grains, tunnelling aside, half is carried below 106 cm⁻¹ and nine tenths below 378, and the lowest three branches carry 40%. With tunnelling, the conductivity within such a grain is 1.32 W/(m K) along a, 1.32 along b and 1.20 along c. Tunnelling isn't calculated again for the mean values without four-phonon scattering and with one isotope of each element, but is held at 0.99 W/(m K).", "By the fitted force constants, the lowest optical mode at Γ is 60 cm⁻¹, with 90% of its kinetic energy on O (20% on O8 and 18% on O5); and the lowest mode of the waves that double the cell, at q = (1/2, 0, 1/2), is 43 cm⁻¹, with 66% of its kinetic energy on O (14% on O5 and 10% on O7) and 20% on P (11% on P2). A mode can be low because its atoms are heavy, so these shares needn't show which atom is held most loosely.", "At 600 K its phonons are strongly damped. Heat then also shifts their frequencies, which is left out, and can change the value by a third or more. The widths and the four-phonon share may be too high, and the conductivity too low, since the crystal has stiff bonds, with phonons up to 1295 cm⁻¹, and where such bonds swing, as in a molecular ion, this method can overstate four-phonon scattering.", "A separate calculation of its harmonic spectrum, by frozen waves, found no imaginary mode at its own wavevectors."]}, "run_times": {"this_property": ["Drawing of randomly displaced supercells: 6 s on 4 vCPUs (AMD EPYC).", "r²SCAN single point, 96 runs: from 9 s (102 atoms, 2 k-points) to 49 s (136 atoms, 2×2×2 k-mesh) on 16 vCPUs, summing to 33 min.", "r²SCAN DFPT permittivity and Born charges with their ground state (34 atoms, 25 k-points, further k-points of its own for the field's response): 27 s on 16 vCPUs (AMD EPYC).", "phono3py and FourPhonon, phonon Boltzmann transport with three-phonon scattering and randomly sampled four-phonon processes, after a fit of force constants to given forces (34 atoms, 225 three-phonon q-points): 18 min on 16 vCPUs (AMD EPYC).", "Together these used 14 vCPU-hours."]}}